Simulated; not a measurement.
{"material": "amorphous Sc₀.₆Y₀.₄O₁.₅ on GaN", "family": "amorphous insulators on GaN and silicon carbide", "design": {"channel": "GaN", "host": "Sc", "guest": "Y", "share": 0.4, "nitrogen": 0}, "what": "one periodic stack of amorphous Sc₀.₆Y₀.₄O₁.₅ and GaN(0001), with two interfaces", "formula": "Ga120Sc25Y17H18N120O72", "method": "Quenched from the melt with the learned potential PET-MAD, and partly relaxed in r²SCAN with the channel's inner planes held. The barriers use this stack's line-up, HSE06 edges for the channel, and dielectric-dependent PBE0 edges for the vibrating glass. The channel is two mirrored halves, whose backs are capped with hydrogen and face each other across a gap.", "check_against_measurements": {"summary": "Barriers for holes were compared with 18 photoemission values from three groups, mostly of simple oxides on GaN. A change of insulator within one group's values was 0.63 eV off, against 1.03 eV for predicting no change, but among the metal oxides alone it was hardly better than predicting no change. Barriers for electrons failed the same check (1.6 eV off, no better than no change), and oxynitrides, the interface's own dipole and the other properties are unchecked.", "properties": {"barrier for holes": {"bar": "missed, with an error in a change of 0.63 eV, where 0.5 was allowed and predicting no change gives 1.03", "least_change_taken_as_resolved": "0.65 eV"}}, "failed": {"barrier for electrons": "an error in a change of 1.63 eV, against a bar of 0.50 and 1.60 for predicting no change"}}, "known_limit": "Against 12 measured cases on GaN and SiC, ten of this method's conduction edges were within about 0.8 eV, as often high as low. MgO's was about 3 eV too low, and that of an oxide of Al and Ti 1.5 eV too high. So a change in the barrier for electrons between insulators was no better than predicting none.", "caveats": ["By our own rule, a cell is partly crystallised if its cations' strongest Bragg peak is over half a perfect crystal's. Glassy ones have 0.15 to 0.4 of it, and some lie between.", "The hybrid's gaps of these glasses can miss those of real films by about 2 eV either way. Silica's is 9.9 eV against a measured 8.9 (Afanas'ev and Stesmans, 2000), and MgO's barriers on GaN are 2.3 eV for holes and 0.1 for electrons, against a measured 1.2 and 2.8 (Supardan and colleagues, 2019)."], "quench_ps": 13.8, "partly_crystallised": false, "strongest_bragg_peak_of_the_cations": 0.383, "barriers_ev": {"electrons": 1.09, "holes": 1.566}, "r2scan_gap_at_one_k_point_ev": 2.429, "largest_force_left_ev_angstrom": 0.051, "structure_from_learned_potential": {"lattice_angstrom": [[9.567, 5.524, 0.0], [-9.567, 5.524, 0.0], [0.0, 0.0, 44.77]], "sites_fractional": [["Ga", 0.0045, 0.4979, 0.6288], ["Ga", 0.1713, 0.8299, 0.6267], ["Ga", 0.0053, 0.9972, 0.6269], ["Ga", 0.17, 0.3301, 0.6266], ["Ga", 0.3356, 0.6635, 0.6269], ["Ga", 0.3378, 0.1648, 0.6272], ["Ga", 0.5005, 0.4963, 0.6241], ["Ga", 0.6691, 0.8304, 0.6264], ["Ga", 0.5065, 0.9994, 0.6271], ["Ga", 0.6695, 0.336, 0.6277], ["Ga", 0.84, 0.6653, 0.625], ["Ga", 0.8356, 0.1652, 0.6275], ["N", 0.1695, 0.6636, 0.6126], ["N", 0.338, 0.9972, 0.6128], ["N", 0.1702, 0.1642, 0.6124], ["N", 0.3334, 0.498, 0.6117], ["N", 0.5017, 0.831, 0.6125], ["N", 0.502, 0.3296, 0.6117], ["N", 0.6708, 0.665, 0.6119], ["N", 0.8376, 0.9991, 0.6131], ["N", 0.6703, 0.1676, 0.613], ["N", 0.8388, 0.4972, 0.6125], ["N", 0.0065, 0.8331, 0.6119], ["N", 0.0025, 0.3305, 0.613], ["Ga", 0.1667, 0.6659, 0.5691], ["Ga", 0.3339, 0.9996, 0.5691], ["Ga", 0.1672, 0.1664, 0.5689], ["Ga", 0.3327, 0.4998, 0.5684], ["Ga", 0.4999, 0.8331, 0.5689], ["Ga", 0.5003, 0.3321, 0.5685], ["Ga", 0.6674, 0.6669, 0.5684], ["Ga", 0.8342, 0.0003, 0.5692], ["Ga", 0.6672, 0.167, 0.5692], ["Ga", 0.8342, 0.499, 0.569], ["Ga", 0.0012, 0.8337, 0.5685], ["Ga", 0.0002, 0.3332, 0.5693], ["N", 0.0, 0.5, 0.5544], ["N", 0.1667, 0.8333, 0.5544], ["N", 0.0, 0.0, 0.5544], ["N", 0.1667, 0.3333, 0.5544], ["N", 0.3333, 0.6667, 0.5544], ["N", 0.3333, 0.1667, 0.5544], ["N", 0.5, 0.5, 0.5544], ["N", 0.6667, 0.8333, 0.5544], ["N", 0.5, 0.0, 0.5544], ["N", 0.6667, 0.3333, 0.5544], ["N", 0.8333, 0.6667, 0.5544], ["N", 0.8333, 0.1667, 0.5544], ["Ga", 0.0, 0.5, 0.5107], ["Ga", 0.1667, 0.8333, 0.5107], ["Ga", 0.0, 0.0, 0.5107], ["Ga", 0.1667, 0.3333, 0.5107], ["Ga", 0.3333, 0.6667, 0.5107], ["Ga", 0.3333, 0.1667, 0.5107], ["Ga", 0.5, 0.5, 0.5107], ["Ga", 0.6667, 0.8333, 0.5107], ["Ga", 0.5, 0.0, 0.5107], ["Ga", 0.6667, 0.3333, 0.5107], ["Ga", 0.8333, 0.6667, 0.5107], ["Ga", 0.8333, 0.1667, 0.5107], ["N", 0.1667, 0.6667, 0.4964], ["N", 0.3333, 1.0, 0.4964], ["N", 0.1667, 0.1667, 0.4964], ["N", 0.3333, 0.5, 0.4964], ["N", 0.5, 0.8333, 0.4964], ["N", 0.5, 0.3333, 0.4964], ["N", 0.6667, 0.6667, 0.4964], ["N", 0.8333, 1.0, 0.4964], ["N", 0.6667, 0.1667, 0.4964], ["N", 0.8333, 0.5, 0.4964], ["N", 0.0, 0.8333, 0.4964], ["N", 1.0, 0.3333, 0.4964], ["Ga", 0.1667, 0.6667, 0.4527], ["Ga", 0.3333, 1.0, 0.4527], ["Ga", 0.1667, 0.1667, 0.4527], ["Ga", 0.3333, 0.5, 0.4527], ["Ga", 0.5, 0.8333, 0.4527], ["Ga", 0.5, 0.3333, 0.4527], ["Ga", 0.6667, 0.6667, 0.4527], ["Ga", 0.8333, 1.0, 0.4527], ["Ga", 0.6667, 0.1667, 0.4527], ["Ga", 0.8333, 0.5, 0.4527], ["Ga", 0.0, 0.8333, 0.4527], ["Ga", 1.0, 0.3333, 0.4527], ["N", 0.0, 0.5, 0.4384], ["N", 0.1667, 0.8333, 0.4384], ["N", 0.0, 0.0, 0.4384], ["N", 0.1667, 0.3333, 0.4384], ["N", 0.3333, 0.6667, 0.4384], ["N", 0.3333, 0.1667, 0.4384], ["N", 0.5, 0.5, 0.4384], ["N", 0.6667, 0.8333, 0.4384], ["N", 0.5, 0.0, 0.4384], ["N", 0.6667, 0.3333, 0.4384], ["N", 0.8333, 0.6667, 0.4384], ["N", 0.8333, 0.1667, 0.4384], ["Ga", 0.0, 0.5, 0.3947], ["Ga", 0.1667, 0.8333, 0.3947], ["Ga", 0.0, 0.0, 0.3947], ["Ga", 0.1667, 0.3333, 0.3947], ["Ga", 0.3333, 0.6667, 0.3947], ["Ga", 0.3333, 0.1667, 0.3947], ["Ga", 0.5, 0.5, 0.3947], ["Ga", 0.6667, 0.8333, 0.3947], ["Ga", 0.5, 0.0, 0.3947], ["Ga", 0.6667, 0.3333, 0.3947], ["Ga", 0.8333, 0.6667, 0.3947], ["Ga", 0.8333, 0.1667, 0.3947], ["N", 0.1667, 0.6667, 0.3804], ["N", 0.3333, 1.0, 0.3804], ["N", 0.1667, 0.1667, 0.3804], ["N", 0.3333, 0.5, 0.3804], ["N", 0.5, 0.8333, 0.3804], ["N", 0.5, 0.3333, 0.3804], ["N", 0.6667, 0.6667, 0.3804], ["N", 0.8333, 1.0, 0.3804], ["N", 0.6667, 0.1667, 0.3804], ["N", 0.8333, 0.5, 0.3804], ["N", 0.0, 0.8333, 0.3804], ["N", 1.0, 0.3333, 0.3804], ["H", 0.3333, 1.0, 0.3576], ["H", 0.1667, 0.1667, 0.3576], ["H", 0.3333, 0.5, 0.3576], ["H", 0.5, 0.8333, 0.3576], ["H", 0.6667, 0.6667, 0.3576], ["H", 0.6667, 0.1667, 0.3576], ["H", 0.8333, 0.5, 0.3576], ["H", 0.0, 0.8333, 0.3576], ["H", 1.0, 0.3333, 0.3576], ["Ga", 0.9983, 0.5033, 0.9987], ["Ga", 0.1689, 0.8357, 0.9998], ["Ga", 0.9925, 0.9904, 0.0002], ["Ga", 0.1631, 0.3298, 0.9985], ["Ga", 0.3283, 0.6636, 1.0], ["Ga", 0.3283, 0.169, 0.9989], ["Ga", 0.5022, 0.505, 0.0019], ["Ga", 0.6649, 0.8419, 0.0009], ["Ga", 0.5005, 0.0018, 0.9996], ["Ga", 0.666, 0.3352, 0.9998], ["Ga", 0.8338, 0.6666, 0.0022], ["Ga", 0.8337, 0.1709, 0.9981], ["N", 0.1637, 0.6666, 0.0144], ["N", 0.3346, 0.0047, 0.0134], ["N", 0.1603, 0.1632, 0.0136], ["N", 0.3297, 0.497, 0.014], ["N", 0.4945, 0.8328, 0.0142], ["N", 0.4983, 0.3345, 0.014], ["N", 0.6686, 0.6746, 0.0148], ["N", 0.8326, 0.0053, 0.0143], ["N", 0.6664, 0.1674, 0.0139], ["N", 0.8318, 0.4985, 0.0148], ["N", 0.0018, 0.8307, 0.0155], ["N", 0.0001, 0.3363, 0.0129], ["Ga", 0.1658, 0.6665, 0.0577], ["Ga", 0.3336, 0.0008, 0.0574], ["Ga", 0.166, 0.1664, 0.0575], ["Ga", 0.3322, 0.4993, 0.0578], ["Ga", 0.4991, 0.8332, 0.0579], ["Ga", 0.4999, 0.3329, 0.0578], ["Ga", 0.6672, 0.6681, 0.0584], ["Ga", 0.8336, 0.0013, 0.0578], ["Ga", 0.6671, 0.1666, 0.0576], ["Ga", 0.8335, 0.4994, 0.0581], ["Ga", 0.0009, 0.8333, 0.0584], ["Ga", 0.0001, 0.3337, 0.0571], ["N", 0.0, 0.5, 0.0723], ["N", 0.1667, 0.8333, 0.0723], ["N", 0.0, 0.0, 0.0723], ["N", 0.1667, 0.3333, 0.0723], ["N", 0.3333, 0.6667, 0.0723], ["N", 0.3333, 0.1667, 0.0723], ["N", 0.5, 0.5, 0.0723], ["N", 0.6667, 0.8333, 0.0723], ["N", 0.5, 0.0, 0.0723], ["N", 0.6667, 0.3333, 0.0723], ["N", 0.8333, 0.6667, 0.0723], ["N", 0.8333, 0.1667, 0.0723], ["Ga", 0.0, 0.5, 0.116], ["Ga", 0.1667, 0.8333, 0.116], ["Ga", 0.0, 0.0, 0.116], ["Ga", 0.1667, 0.3333, 0.116], ["Ga", 0.3333, 0.6667, 0.116], ["Ga", 0.3333, 0.1667, 0.116], ["Ga", 0.5, 0.5, 0.116], ["Ga", 0.6667, 0.8333, 0.116], ["Ga", 0.5, 0.0, 0.116], ["Ga", 0.6667, 0.3333, 0.116], ["Ga", 0.8333, 0.6667, 0.116], ["Ga", 0.8333, 0.1667, 0.116], ["N", 0.1667, 0.6667, 0.1303], ["N", 0.3333, 1.0, 0.1303], ["N", 0.1667, 0.1667, 0.1303], ["N", 0.3333, 0.5, 0.1303], ["N", 0.5, 0.8333, 0.1303], ["N", 0.5, 0.3333, 0.1303], ["N", 0.6667, 0.6667, 0.1303], ["N", 0.8333, 1.0, 0.1303], ["N", 0.6667, 0.1667, 0.1303], ["N", 0.8333, 0.5, 0.1303], ["N", 0.0, 0.8333, 0.1303], ["N", 1.0, 0.3333, 0.1303], ["Ga", 0.1667, 0.6667, 0.174], ["Ga", 0.3333, 1.0, 0.174], ["Ga", 0.1667, 0.1667, 0.174], ["Ga", 0.3333, 0.5, 0.174], ["Ga", 0.5, 0.8333, 0.174], ["Ga", 0.5, 0.3333, 0.174], ["Ga", 0.6667, 0.6667, 0.174], ["Ga", 0.8333, 1.0, 0.174], ["Ga", 0.6667, 0.1667, 0.174], ["Ga", 0.8333, 0.5, 0.174], ["Ga", 0.0, 0.8333, 0.174], ["Ga", 1.0, 0.3333, 0.174], ["N", 0.0, 0.5, 0.1883], ["N", 0.1667, 0.8333, 0.1883], ["N", 0.0, 0.0, 0.1883], ["N", 0.1667, 0.3333, 0.1883], ["N", 0.3333, 0.6667, 0.1883], ["N", 0.3333, 0.1667, 0.1883], ["N", 0.5, 0.5, 0.1883], ["N", 0.6667, 0.8333, 0.1883], ["N", 0.5, 0.0, 0.1883], ["N", 0.6667, 0.3333, 0.1883], ["N", 0.8333, 0.6667, 0.1883], ["N", 0.8333, 0.1667, 0.1883], ["Ga", 0.0, 0.5, 0.232], ["Ga", 0.1667, 0.8333, 0.232], ["Ga", 0.0, 0.0, 0.232], ["Ga", 0.1667, 0.3333, 0.232], ["Ga", 0.3333, 0.6667, 0.232], ["Ga", 0.3333, 0.1667, 0.232], ["Ga", 0.5, 0.5, 0.232], ["Ga", 0.6667, 0.8333, 0.232], ["Ga", 0.5, 0.0, 0.232], ["Ga", 0.6667, 0.3333, 0.232], ["Ga", 0.8333, 0.6667, 0.232], ["Ga", 0.8333, 0.1667, 0.232], ["N", 0.1667, 0.6667, 0.2463], ["N", 0.3333, 1.0, 0.2463], ["N", 0.1667, 0.1667, 0.2463], ["N", 0.3333, 0.5, 0.2463], ["N", 0.5, 0.8333, 0.2463], ["N", 0.5, 0.3333, 0.2463], ["N", 0.6667, 0.6667, 0.2463], ["N", 0.8333, 1.0, 0.2463], ["N", 0.6667, 0.1667, 0.2463], ["N", 0.8333, 0.5, 0.2463], ["N", 0.0, 0.8333, 0.2463], ["N", 1.0, 0.3333, 0.2463], ["H", 0.3333, 1.0, 0.2691], ["H", 0.1667, 0.1667, 0.2691], ["H", 0.3333, 0.5, 0.2691], ["H", 0.5, 0.8333, 0.2691], ["H", 0.6667, 0.6667, 0.2691], ["H", 0.6667, 0.1667, 0.2691], ["H", 0.8333, 0.5, 0.2691], ["H", 0.0, 0.8333, 0.2691], ["H", 1.0, 0.3333, 0.2691], ["Y", 0.4889, 0.1715, 0.9333], ["Y", 0.179, 0.8777, 0.8665], ["O", 0.6693, 0.3467, 0.6688], ["O", 0.5196, 0.0047, 0.6692], ["Y", 0.8626, 0.8705, 0.87], ["O", 0.856, 0.6675, 0.6658], ["O", 0.3487, 0.831, 0.7172], ["O", 0.6745, 0.0921, 0.7887], ["Sc", 0.8207, 0.3465, 0.9318], ["Sc", 0.348, 0.4859, 0.6923], ["Y", 0.0694, 0.0691, 0.7958], ["O", 0.9069, 0.4672, 0.7801], ["Y", 0.6996, 0.766, 0.755], ["Sc", 0.0594, 0.4382, 0.7982], ["Sc", 0.6767, 0.2036, 0.692], ["O", 0.7119, 0.6317, 0.7927], ["O", 0.5048, 0.4642, 0.8436], ["O", 0.3053, 0.6529, 0.9593], ["Y", 0.6686, 0.5691, 0.6929], ["O", 0.9342, 0.0525, 0.8384], ["O", 0.3561, 0.9063, 0.7794], ["O", 0.0403, 0.9064, 0.9009], ["O", 0.8498, 0.5144, 0.9032], ["O", 0.5282, 0.1967, 0.8423], ["Sc", 0.2698, 0.4219, 0.7588], ["O", 0.3446, 0.5433, 0.9067], ["O", 0.5216, 0.5347, 0.961], ["O", 0.0517, 0.8539, 0.783], ["O", 0.0359, 0.4961, 0.6692], ["O", 0.6678, 0.3277, 0.9586], ["Y", 0.3428, 0.8239, 0.9316], ["O", 0.8463, 0.3172, 0.7184], ["Sc", 0.3105, 0.7409, 0.81], ["O", 0.1789, 0.3213, 0.6683], ["O", 0.667, 0.4486, 0.7325], ["O", 0.1097, 0.288, 0.7837], ["O", 0.8332, 0.168, 0.6697], ["O", 0.5096, 0.3457, 0.902], ["O", 0.2848, 0.1066, 0.7713], ["Sc", 0.5105, 0.6307, 0.8115], ["O", 0.6887, 0.6913, 0.8991], ["Y", 0.9219, 0.6598, 0.8064], ["Sc", 0.349, 0.9923, 0.6912], ["Sc", 0.8627, 0.4814, 0.7379], ["O", 0.1774, 0.9814, 0.7152], ["O", 0.5587, 0.2572, 0.7861], ["O", 0.3425, 0.6566, 0.6692], ["Y", 0.8399, 0.9882, 0.6963], ["O", 0.9376, 0.3369, 0.8347], ["O", 0.5255, 0.8855, 0.8993], ["Y", 0.9971, 0.7237, 0.9321], ["Y", 0.3574, 0.244, 0.8645], ["O", 0.1073, 0.6341, 0.8242], ["O", 0.029, 0.6732, 0.7229], ["Sc", 0.7208, 0.2509, 0.8183], ["O", 0.9438, 0.7321, 0.8531], ["O", 0.7648, 0.4559, 0.8344], ["O", 0.2259, 0.0662, 0.8337], ["Sc", 0.5078, 0.8085, 0.6948], ["Y", 0.4958, 0.6964, 0.8781], ["Sc", 0.5914, 0.4307, 0.8062], ["Sc", 0.5435, 0.9747, 0.757], ["O", 0.7103, 0.0938, 0.847], ["O", 0.3761, 0.6438, 0.8376], ["O", 0.327, 0.1403, 0.668], ["O", 0.5077, 0.0024, 0.9571], ["O", 0.153, 0.6953, 0.8986], ["O", 0.0118, 0.9862, 0.6687], ["Y", 0.1483, 0.4841, 0.9299], ["Sc", 0.6848, 0.6996, 0.9448], ["O", 0.2134, 0.2383, 0.8961], ["O", 0.8592, 0.0366, 0.9012], ["O", 0.1875, 0.485, 0.7185], ["O", 0.4424, 0.4511, 0.7818], ["O", 0.5072, 0.1259, 0.7245], ["O", 0.5176, 0.6411, 0.7163], ["Sc", 0.1985, 0.9017, 0.754], ["O", 0.335, 0.3256, 0.7225], ["O", 0.1605, 0.3205, 0.956], ["O", 0.1824, 0.8369, 0.9584], ["O", 0.3697, 0.9106, 0.8396], ["Sc", 0.5302, 0.0437, 0.8707], ["O", 0.3248, 0.1871, 0.9574], ["Y", 0.3671, 0.3838, 0.9315], ["O", 0.9639, 0.9418, 0.961], ["Sc", 0.1769, 0.6522, 0.6971], ["O", 0.6544, 0.936, 0.7262], ["O", 0.9882, 0.5051, 0.9564], ["O", 0.1774, 0.8174, 0.6687], ["Sc", 0.3869, 0.0722, 0.808], ["O", 0.2513, 0.5713, 0.7817], ["Sc", 0.183, 0.1588, 0.6951], ["Y", 0.9878, 0.5212, 0.8662], ["O", 0.6607, 0.8555, 0.9587], ["O", 0.8197, 0.6525, 0.961], ["Sc", 0.9008, 0.1838, 0.8668], ["O", 0.8497, 0.9494, 0.7807], ["O", 0.4901, 0.4871, 0.6646], ["O", 0.5519, 0.8025, 0.7858], ["O", 0.6697, 0.1727, 0.9066], ["Sc", 0.7316, 0.9633, 0.8124], ["Sc", 0.0129, 0.3265, 0.6953], ["Sc", 0.4671, 0.2688, 0.7464], ["O", 0.0226, 0.1655, 0.7148], ["Sc", 0.6954, 0.0193, 0.9309], ["O", 0.8325, 0.1818, 0.9561], ["Sc", 0.0036, 0.8101, 0.6929], ["Y", 0.6835, 0.5066, 0.8766], ["O", 0.9792, 0.3568, 0.8969], ["Y", 0.057, 0.0923, 0.9279], ["O", 0.6655, 0.8347, 0.6672], ["O", 0.6658, 0.7874, 0.841], ["O", 0.8318, 0.7915, 0.7162], ["O", 0.3613, 0.0276, 0.8952]]}, "structure_after_r2scan": {"lattice_angstrom": [[9.567, 5.524, 0.0], [-9.567, 5.524, 0.0], [0.0, 0.0, 44.77]], "sites_fractional": [["Ga", 0.0034, 0.4987, 0.6286], ["Ga", 0.1695, 0.8302, 0.6269], ["Ga", 0.0036, 0.9978, 0.627], ["Ga", 0.1685, 0.3308, 0.6266], ["Ga", 0.3339, 0.6639, 0.6269], ["Ga", 0.3363, 0.1654, 0.6273], ["Ga", 0.499, 0.4965, 0.6244], ["Ga", 0.6676, 0.8303, 0.6265], ["Ga", 0.5047, 0.9997, 0.627], ["Ga", 0.6681, 0.3356, 0.6276], ["Ga", 0.8379, 0.6651, 0.6253], ["Ga", 0.834, 0.1661, 0.6273], ["N", 0.1684, 0.6644, 0.6127], ["N", 0.3364, 0.9977, 0.613], ["N", 0.169, 0.1647, 0.6126], ["N", 0.3322, 0.4985, 0.6119], ["N", 0.5006, 0.8314, 0.6127], ["N", 0.5007, 0.3303, 0.6119], ["N", 0.6691, 0.6649, 0.612], ["N", 0.836, 0.9994, 0.6132], ["N", 0.6688, 0.1673, 0.6129], ["N", 0.8376, 0.4978, 0.6126], ["N", 0.0049, 0.8333, 0.6122], ["N", 0.0013, 0.3312, 0.6131], ["Ga", 0.1666, 0.6661, 0.5691], ["Ga", 0.3338, 0.9997, 0.5692], ["Ga", 0.1671, 0.1666, 0.569], ["Ga", 0.3327, 0.4999, 0.5685], ["Ga", 0.4997, 0.8331, 0.569], ["Ga", 0.5001, 0.3323, 0.5686], ["Ga", 0.6672, 0.6668, 0.5685], ["Ga", 0.834, 0.0004, 0.5692], ["Ga", 0.667, 0.167, 0.5692], ["Ga", 0.8341, 0.4992, 0.5691], ["Ga", 0.001, 0.8337, 0.5687], ["Ga", 0.0001, 0.3333, 0.5693], ["N", 0.0, 0.5, 0.5544], ["N", 0.1667, 0.8333, 0.5544], ["N", 0.0, 0.0, 0.5544], ["N", 0.1667, 0.3333, 0.5544], ["N", 0.3333, 0.6667, 0.5544], ["N", 0.3333, 0.1667, 0.5544], ["N", 0.5, 0.5, 0.5544], ["N", 0.6667, 0.8333, 0.5544], ["N", 0.5, 0.0, 0.5544], ["N", 0.6667, 0.3333, 0.5544], ["N", 0.8333, 0.6667, 0.5544], ["N", 0.8333, 0.1667, 0.5544], ["Ga", 0.0, 0.5, 0.5107], ["Ga", 0.1667, 0.8333, 0.5107], ["Ga", 0.0, 0.0, 0.5107], ["Ga", 0.1667, 0.3333, 0.5107], ["Ga", 0.3333, 0.6667, 0.5107], ["Ga", 0.3333, 0.1667, 0.5107], ["Ga", 0.5, 0.5, 0.5107], ["Ga", 0.6667, 0.8333, 0.5107], ["Ga", 0.5, 0.0, 0.5107], ["Ga", 0.6667, 0.3333, 0.5107], ["Ga", 0.8333, 0.6667, 0.5107], ["Ga", 0.8333, 0.1667, 0.5107], ["N", 0.1667, 0.6667, 0.4964], ["N", 0.3333, 1.0, 0.4964], ["N", 0.1667, 0.1667, 0.4964], ["N", 0.3333, 0.5, 0.4964], ["N", 0.5, 0.8333, 0.4964], ["N", 0.5, 0.3333, 0.4964], ["N", 0.6667, 0.6667, 0.4964], ["N", 0.8333, 1.0, 0.4964], ["N", 0.6667, 0.1667, 0.4964], ["N", 0.8333, 0.5, 0.4964], ["N", 0.0, 0.8333, 0.4964], ["N", 1.0, 0.3333, 0.4964], ["Ga", 0.1667, 0.6667, 0.4527], ["Ga", 0.3333, 1.0, 0.4527], ["Ga", 0.1667, 0.1667, 0.4527], ["Ga", 0.3333, 0.5, 0.4527], ["Ga", 0.5, 0.8333, 0.4527], ["Ga", 0.5, 0.3333, 0.4527], ["Ga", 0.6667, 0.6667, 0.4527], ["Ga", 0.8333, 1.0, 0.4527], ["Ga", 0.6667, 0.1667, 0.4527], ["Ga", 0.8333, 0.5, 0.4527], ["Ga", 0.0, 0.8333, 0.4527], ["Ga", 1.0, 0.3333, 0.4527], ["N", 0.0, 0.5, 0.4384], ["N", 0.1667, 0.8333, 0.4384], ["N", 0.0, 0.0, 0.4384], ["N", 0.1667, 0.3333, 0.4384], ["N", 0.3333, 0.6667, 0.4384], ["N", 0.3333, 0.1667, 0.4384], ["N", 0.5, 0.5, 0.4384], ["N", 0.6667, 0.8333, 0.4384], ["N", 0.5, 0.0, 0.4384], ["N", 0.6667, 0.3333, 0.4384], ["N", 0.8333, 0.6667, 0.4384], ["N", 0.8333, 0.1667, 0.4384], ["Ga", 0.0, 0.5, 0.3947], ["Ga", 0.1667, 0.8333, 0.3947], ["Ga", 0.0, 0.0, 0.3947], ["Ga", 0.1667, 0.3333, 0.3947], ["Ga", 0.3333, 0.6667, 0.3947], ["Ga", 0.3333, 0.1667, 0.3947], ["Ga", 0.5, 0.5, 0.3947], ["Ga", 0.6667, 0.8333, 0.3947], ["Ga", 0.5, 0.0, 0.3947], ["Ga", 0.6667, 0.3333, 0.3947], ["Ga", 0.8333, 0.6667, 0.3947], ["Ga", 0.8333, 0.1667, 0.3947], ["N", 0.1667, 0.6667, 0.3804], ["N", 0.3333, 1.0, 0.3804], ["N", 0.1667, 0.1667, 0.3804], ["N", 0.3333, 0.5, 0.3804], ["N", 0.5, 0.8333, 0.3804], ["N", 0.5, 0.3333, 0.3804], ["N", 0.6667, 0.6667, 0.3804], ["N", 0.8333, 1.0, 0.3804], ["N", 0.6667, 0.1667, 0.3804], ["N", 0.8333, 0.5, 0.3804], ["N", 0.0, 0.8333, 0.3804], ["N", 1.0, 0.3333, 0.3804], ["H", 0.3333, 1.0, 0.3576], ["H", 0.1667, 0.1667, 0.3576], ["H", 0.3333, 0.5, 0.3576], ["H", 0.5, 0.8333, 0.3576], ["H", 0.6667, 0.6667, 0.3576], ["H", 0.6667, 0.1667, 0.3576], ["H", 0.8333, 0.5, 0.3576], ["H", 0.0, 0.8333, 0.3576], ["H", 1.0, 0.3333, 0.3576], ["Ga", 0.9965, 0.5034, 0.9991], ["Ga", 0.168, 0.8361, 0.0004], ["Ga", 0.9969, 0.9934, 0.9996], ["Ga", 0.1615, 0.3318, 0.9991], ["Ga", 0.328, 0.666, 0.9994], ["Ga", 0.3301, 0.1716, 0.9999], ["Ga", 0.5, 0.5044, 0.0023], ["Ga", 0.6653, 0.8424, 0.0004], ["Ga", 0.4996, 0.0029, 0.9992], ["Ga", 0.6655, 0.3357, 0.9999], ["Ga", 0.8305, 0.6674, 0.0018], ["Ga", 0.8338, 0.1707, 0.9972], ["N", 0.1631, 0.6671, 0.0145], ["N", 0.3346, 0.0055, 0.0137], ["N", 0.1612, 0.1658, 0.0139], ["N", 0.3285, 0.4991, 0.014], ["N", 0.4952, 0.8344, 0.0138], ["N", 0.4998, 0.3365, 0.0147], ["N", 0.6663, 0.6746, 0.0149], ["N", 0.8345, 0.0054, 0.0135], ["N", 0.667, 0.1677, 0.0135], ["N", 0.8306, 0.5007, 0.0146], ["N", 0.9998, 0.8311, 0.0152], ["N", 0.9977, 0.336, 0.0132], ["Ga", 0.1658, 0.6664, 0.0578], ["Ga", 0.3339, 0.0009, 0.0576], ["Ga", 0.1658, 0.1667, 0.0576], ["Ga", 0.3319, 0.4997, 0.0577], ["Ga", 0.4991, 0.8334, 0.0577], ["Ga", 0.5003, 0.3334, 0.0581], ["Ga", 0.667, 0.6683, 0.0584], ["Ga", 0.834, 0.0015, 0.0574], ["Ga", 0.6672, 0.1666, 0.0573], ["Ga", 0.8333, 0.4999, 0.058], ["Ga", 0.0004, 0.8332, 0.0583], ["Ga", 0.9994, 0.3335, 0.0572], ["N", 0.0, 0.5, 0.0723], ["N", 0.1667, 0.8333, 0.0723], ["N", 0.0, 0.0, 0.0723], ["N", 0.1667, 0.3333, 0.0723], ["N", 0.3333, 0.6667, 0.0723], ["N", 0.3333, 0.1667, 0.0723], ["N", 0.5, 0.5, 0.0723], ["N", 0.6667, 0.8333, 0.0723], ["N", 0.5, 0.0, 0.0723], ["N", 0.6667, 0.3333, 0.0723], ["N", 0.8333, 0.6667, 0.0723], ["N", 0.8333, 0.1667, 0.0723], ["Ga", 0.0, 0.5, 0.116], ["Ga", 0.1667, 0.8333, 0.116], ["Ga", 0.0, 0.0, 0.116], ["Ga", 0.1667, 0.3333, 0.116], ["Ga", 0.3333, 0.6667, 0.116], ["Ga", 0.3333, 0.1667, 0.116], ["Ga", 0.5, 0.5, 0.116], ["Ga", 0.6667, 0.8333, 0.116], ["Ga", 0.5, 0.0, 0.116], ["Ga", 0.6667, 0.3333, 0.116], ["Ga", 0.8333, 0.6667, 0.116], ["Ga", 0.8333, 0.1667, 0.116], ["N", 0.1667, 0.6667, 0.1303], ["N", 0.3333, 1.0, 0.1303], ["N", 0.1667, 0.1667, 0.1303], ["N", 0.3333, 0.5, 0.1303], ["N", 0.5, 0.8333, 0.1303], ["N", 0.5, 0.3333, 0.1303], ["N", 0.6667, 0.6667, 0.1303], ["N", 0.8333, 1.0, 0.1303], ["N", 0.6667, 0.1667, 0.1303], ["N", 0.8333, 0.5, 0.1303], ["N", 0.0, 0.8333, 0.1303], ["N", 1.0, 0.3333, 0.1303], ["Ga", 0.1667, 0.6667, 0.174], ["Ga", 0.3333, 1.0, 0.174], ["Ga", 0.1667, 0.1667, 0.174], ["Ga", 0.3333, 0.5, 0.174], ["Ga", 0.5, 0.8333, 0.174], ["Ga", 0.5, 0.3333, 0.174], ["Ga", 0.6667, 0.6667, 0.174], ["Ga", 0.8333, 1.0, 0.174], ["Ga", 0.6667, 0.1667, 0.174], ["Ga", 0.8333, 0.5, 0.174], ["Ga", 0.0, 0.8333, 0.174], ["Ga", 1.0, 0.3333, 0.174], ["N", 0.0, 0.5, 0.1883], ["N", 0.1667, 0.8333, 0.1883], ["N", 0.0, 0.0, 0.1883], ["N", 0.1667, 0.3333, 0.1883], ["N", 0.3333, 0.6667, 0.1883], ["N", 0.3333, 0.1667, 0.1883], ["N", 0.5, 0.5, 0.1883], ["N", 0.6667, 0.8333, 0.1883], ["N", 0.5, 0.0, 0.1883], ["N", 0.6667, 0.3333, 0.1883], ["N", 0.8333, 0.6667, 0.1883], ["N", 0.8333, 0.1667, 0.1883], ["Ga", 0.0, 0.5, 0.232], ["Ga", 0.1667, 0.8333, 0.232], ["Ga", 0.0, 0.0, 0.232], ["Ga", 0.1667, 0.3333, 0.232], ["Ga", 0.3333, 0.6667, 0.232], ["Ga", 0.3333, 0.1667, 0.232], ["Ga", 0.5, 0.5, 0.232], ["Ga", 0.6667, 0.8333, 0.232], ["Ga", 0.5, 0.0, 0.232], ["Ga", 0.6667, 0.3333, 0.232], ["Ga", 0.8333, 0.6667, 0.232], ["Ga", 0.8333, 0.1667, 0.232], ["N", 0.1667, 0.6667, 0.2463], ["N", 0.3333, 1.0, 0.2463], ["N", 0.1667, 0.1667, 0.2463], ["N", 0.3333, 0.5, 0.2463], ["N", 0.5, 0.8333, 0.2463], ["N", 0.5, 0.3333, 0.2463], ["N", 0.6667, 0.6667, 0.2463], ["N", 0.8333, 1.0, 0.2463], ["N", 0.6667, 0.1667, 0.2463], ["N", 0.8333, 0.5, 0.2463], ["N", 0.0, 0.8333, 0.2463], ["N", 1.0, 0.3333, 0.2463], ["H", 0.3333, 1.0, 0.2691], ["H", 0.1667, 0.1667, 0.2691], ["H", 0.3333, 0.5, 0.2691], ["H", 0.5, 0.8333, 0.2691], ["H", 0.6667, 0.6667, 0.2691], ["H", 0.6667, 0.1667, 0.2691], ["H", 0.8333, 0.5, 0.2691], ["H", 0.0, 0.8333, 0.2691], ["H", 1.0, 0.3333, 0.2691], ["Y", 0.4855, 0.178, 0.9327], ["Y", 0.1656, 0.8913, 0.8665], ["O", 0.6656, 0.3422, 0.6685], ["O", 0.5145, 0.0042, 0.6693], ["Y", 0.8474, 0.8776, 0.8684], ["O", 0.8499, 0.6708, 0.6661], ["O", 0.3469, 0.8351, 0.7172], ["O", 0.653, 0.1001, 0.7877], ["Sc", 0.8189, 0.3544, 0.9309], ["Sc", 0.3431, 0.4898, 0.6923], ["Y", 0.0528, 0.0794, 0.7959], ["O", 0.8922, 0.4726, 0.7801], ["Y", 0.6903, 0.7771, 0.7546], ["Sc", 0.0458, 0.4472, 0.7987], ["Sc", 0.6719, 0.202, 0.6922], ["O", 0.6988, 0.6435, 0.7925], ["O", 0.4914, 0.4801, 0.8442], ["O", 0.3044, 0.6625, 0.9588], ["Y", 0.6638, 0.5827, 0.6935], ["O", 0.9184, 0.0639, 0.8379], ["O", 0.3407, 0.9157, 0.7793], ["O", 0.026, 0.9234, 0.8995], ["O", 0.8352, 0.5151, 0.9032], ["O", 0.5105, 0.206, 0.8432], ["Sc", 0.2553, 0.4285, 0.7587], ["O", 0.34, 0.5448, 0.9068], ["O", 0.5105, 0.5305, 0.9615], ["O", 0.0354, 0.8632, 0.7841], ["O", 0.0326, 0.4994, 0.6692], ["O", 0.6664, 0.3275, 0.9589], ["Y", 0.3328, 0.8313, 0.9301], ["O", 0.841, 0.3199, 0.7184], ["Sc", 0.2936, 0.7504, 0.8095], ["O", 0.1743, 0.3245, 0.6683], ["O", 0.6582, 0.453, 0.7321], ["O", 0.0977, 0.2985, 0.7848], ["O", 0.8296, 0.1698, 0.6695], ["O", 0.4938, 0.3458, 0.9013], ["O", 0.2703, 0.1166, 0.7716], ["Sc", 0.4935, 0.6424, 0.8103], ["O", 0.6784, 0.695, 0.8977], ["Y", 0.9062, 0.6652, 0.8061], ["Sc", 0.3434, 0.9948, 0.6913], ["Sc", 0.8536, 0.484, 0.7372], ["O", 0.1718, 0.9858, 0.7149], ["O", 0.5435, 0.2697, 0.7865], ["O", 0.3373, 0.6592, 0.6692], ["Y", 0.8359, 0.9923, 0.6961], ["O", 0.9205, 0.3476, 0.8351], ["O", 0.5149, 0.8876, 0.8984], ["Y", 0.9963, 0.7615, 0.9328], ["Y", 0.3395, 0.261, 0.8637], ["O", 0.0922, 0.64, 0.8238], ["O", 0.0198, 0.6741, 0.7224], ["Sc", 0.704, 0.2617, 0.817], ["O", 0.9314, 0.7376, 0.8531], ["O", 0.7464, 0.4647, 0.8332], ["O", 0.2123, 0.0783, 0.8343], ["Sc", 0.5034, 0.8136, 0.694], ["Y", 0.4847, 0.6972, 0.877], ["Sc", 0.5754, 0.4442, 0.8061], ["Sc", 0.5256, 0.9761, 0.7554], ["O", 0.6922, 0.1029, 0.8455], ["O", 0.3613, 0.6561, 0.8374], ["O", 0.3238, 0.1436, 0.6681], ["O", 0.5038, 0.0052, 0.9567], ["O", 0.1399, 0.7064, 0.899], ["O", 0.0076, 0.9899, 0.6688], ["Y", 0.1452, 0.4938, 0.9299], ["Sc", 0.6658, 0.6916, 0.9431], ["O", 0.1965, 0.239, 0.8975], ["O", 0.8353, 0.0377, 0.8992], ["O", 0.1812, 0.4888, 0.7185], ["O", 0.428, 0.4652, 0.7821], ["O", 0.4991, 0.1294, 0.7247], ["O", 0.512, 0.6476, 0.7165], ["Sc", 0.1847, 0.9166, 0.7553], ["O", 0.3283, 0.3315, 0.7227], ["O", 0.1528, 0.3266, 0.9565], ["O", 0.1787, 0.84, 0.9593], ["O", 0.3532, 0.9213, 0.8393], ["Sc", 0.5143, 0.0475, 0.87], ["O", 0.3359, 0.2008, 0.9593], ["Y", 0.3533, 0.3791, 0.9322], ["O", 0.9905, 0.9576, 0.9596], ["Sc", 0.1715, 0.6559, 0.6974], ["O", 0.6483, 0.9442, 0.7254], ["O", 0.9816, 0.4993, 0.9574], ["O", 0.1731, 0.8199, 0.669], ["Sc", 0.373, 0.0832, 0.8082], ["O", 0.2387, 0.5799, 0.7817], ["Sc", 0.1785, 0.1631, 0.6949], ["Y", 0.9798, 0.5339, 0.8671], ["O", 0.6645, 0.858, 0.9582], ["O", 0.8132, 0.665, 0.9605], ["Sc", 0.8791, 0.1904, 0.866], ["O", 0.8357, 0.9624, 0.7803], ["O", 0.4863, 0.4909, 0.6649], ["O", 0.5379, 0.8137, 0.7846], ["O", 0.6633, 0.1772, 0.9059], ["Sc", 0.7139, 0.974, 0.8113], ["Sc", 0.0073, 0.3299, 0.6952], ["Sc", 0.4624, 0.2774, 0.7453], ["O", 0.0185, 0.1695, 0.715], ["Sc", 0.6803, 0.0187, 0.93], ["O", 0.8357, 0.1745, 0.9549], ["Sc", 0.9984, 0.8131, 0.6929], ["Y", 0.6705, 0.5077, 0.8762], ["O", 0.9735, 0.3641, 0.8971], ["Y", 0.0251, 0.1098, 0.9277], ["O", 0.6628, 0.832, 0.6674], ["O", 0.6507, 0.7993, 0.8398], ["O", 0.828, 0.7982, 0.717], ["O", 0.3492, 0.0208, 0.8973]]}, "definitions": "The barrier for holes is the channel's valence edge less the insulator's, and that for electrons is the insulator's conduction edge less the channel's. By our own rule, the glass's valence edge passes over one filled level for every 20 anions, which in oxides usually puts it 0.2 to 0.7 eV under the highest, and with nitrogen can put it further. Its conduction edge passes over up to as many empty levels that are spread over fewer than ten atoms.", "run_times": ["r²SCAN and HSE06 on the channel's crystal (4 atoms): 11 s on 16 vCPUs (Intel Xeon).", "melt, quench and vibrations of the glass with PET-MAD, 6 runs (100 atoms): 2,386 to 2,491 s each on 4 vCPUs (AMD EPYC).", "r²SCAN relaxation of the glass in the DFT code, 6 runs (100 atoms): 140 to 402 s each on 16 vCPUs (AMD EPYC, Intel Xeon).", "levels of the glass in the DFT code, once with HSE06 and twice with dielectric-dependent PBE0, 6 runs (100 atoms): 221 to 456 s each on 16 vCPUs (AMD EPYC, Intel Xeon).", "melt and quench of the insulator on the channel with PET-MAD, 10 runs (282 atoms): 940 to 3,531 s each on 16 vCPUs (AMD EPYC, Intel Xeon).", "r²SCAN relaxation of the stack in the DFT code, 10 runs (372 atoms): 369 to 1,076 s each on 16 vCPUs (AMD EPYC, Intel Xeon)."]}